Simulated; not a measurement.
{"material": "amorphous SiO₂/largely crystalline HfO₂ with an oxide layer of 50% Ra and 50% Zr, at 10.9×10¹⁴ cations/cm²", "family": "thinner and thicker dipole layers between amorphous silica and largely crystalline hafnia", "design": {"dopant": "Ra", "codopant": "Zr", "share": 50, "cations": 12}, "added_cations_1e14_per_cm2": {"Ra": 5.44, "Zr": 5.44}, "method": "Learned potentials made this structure. NEP89 quenched the two films, and PET-MAD relaxed them, and then, with every mass set to 25 u, melted the middle of the stack at 5000 K, held it at 3200 K for 4.5 ps, cooled it to 1400 K in 9 ps and then to 100 K, and relaxed it. r²SCAN at 500 eV (PAW, Γ point, dipole correction) then relaxed it for up to 12 steps, towards 0.12 eV/Å. Atoms tagged 0 stayed where the potentials put them, and those tagged 2 moved as one body. The undoped stacks' and crystalline oxides' values were calculated beforehand in the DFT code, with the same PAW files. A threshold shift is the vacuum step of a blank, which is the same stack with a layer of HfO₂, less this stack's. The blank's layer has as many cations as this one. What HSE06 adds to the blank is taken from a blank with eight. No cell was tested for whether bonds still join the silica to the hafnia.", "check_against_measurements": "At this dose the method failed its check. With La, Al and Y, mean shifts from the blank were 0.37 V off, where predicting no shift gives 0.29, though the three came out in the measured order. From the stack with no layer, which wasn't the check's zero, they were 0.20 V off. The measured values were interpolated or scaled from other doses, and the other elements and quantities are unchecked at this one. No measured shift was compared for Ra. No measured shift was compared for Zr.", "limits": "There is no silicon channel, gate metal or fixed charge, and the layer was put at the interface by hand. The potentials have no explicit long-range electrostatics. PET-MAD's energies favour large dipoles more than r²SCAN's do, so it probably exaggerates differences between layers. The slab's free faces can set its gap. The melt's height is fixed by an assumed volume for each oxide, which the added thickness mostly repeats.", "note": "This is one small glass. Its step scatters from glass to glass by 0.6 to 1.2 V, depending on the layer, so only the mean of many is a prediction. A state's shares are as the DFT code divides it among the atoms, and another division would give other shares.", "zero_of_the_shifts": "The blank only adds HfO₂ to HfO₂, which should shift nothing, yet its vacuum step lies 0.41 ± 0.05 V from that of the stack with no layer, for an unknown cause. So the zero of these shifts is unsure by about that much, and those from the blank were mostly more negative than the measured ones.", "threshold_shift_of_all_cells_V": {"mean": -0.946, "standard_error": 0.072, "cells": 127, "mean_from_the_stack_with_no_layer": -0.534}, "r2SCAN": {"vacuum_step_hafnia_less_silica_eV": -1.041, "slab_gap_eV": 4.206, "highest_filled_state_shares": {"O": 0.94, "Si": 0.0, "Hf": 0.03, "Ra": 0.02, "Zr": 0.01}, "lowest_empty_state_shares": {"O": 0.57, "Si": 0.01, "Hf": 0.15, "Ra": 0.11, "Zr": 0.17}, "threshold_shift_V": -0.317, "largest_force_left_eV_per_angstrom": 0.889, "dopants": {"Ra": {"effective_coordination_number": 6.51, "oxygen_bond_angstrom": 2.839, "share_of_its_oxygens_on_Si": 0.3, "share_of_its_oxygens_on_Hf": 0.75}, "Zr": {"effective_coordination_number": 4.98, "oxygen_bond_angstrom": 2.047, "share_of_its_oxygens_on_Si": 0.36, "share_of_its_oxygens_on_Hf": 0.48}}, "Si_O_Si_bridges": 41, "oxygens_on_one_Si": 14, "O_O_bonds": 0}, "structure_from_the_learned_potentials": {"cell_angstrom": [10.5, 10.5, 31.0], "elements": "O Si O Si O O O Si Si Si Si O O O O O O O Si O O O O O O O O Si Si O O O Si Si Si Si O O O O O Si O Si Si O O Si O O O Si Si Si O O Si O O O O O O O O O O Si Si O O Si O O O O Hf O Hf O Hf O O O O O O O Hf O O O O Hf O Hf Hf Hf Hf Hf O O O O O O O O Hf Hf O O O O O O O O Hf Hf O O Hf O Hf O O Hf O Hf O Hf O O Hf O Hf O Hf Hf O Hf O O O O O Ra Zr O Ra O Zr O Zr Zr Ra O O O O Zr O O O Zr Ra Ra O Ra O O O O", "tags": "111000110111011110001100110111010010110011110001111000000001000001000001122112111111121221121221221122221211112111222112122222222112112122121122111111111111111111111111111111", "positions_angstrom": [[1.605, 6.568, 14.411], [4.844, 4.949, 12.444], [8.824, 1.952, 12.828], [8.991, 2.382, 6.206], [5.299, 9.043, 7.106], [9.316, 6.219, 5.12], [4.097, 2.246, 14.321], [0.124, 0.704, 15.682], [4.609, 7.704, 7.688], [4.991, 2.426, 10.76], [9.362, 2.042, 11.242], [0.828, 9.114, 12.069], [9.418, 9.768, 7.468], [2.043, 10.365, 10.192], [6.946, 5.638, 9.581], [6.028, 2.561, 9.492], [4.244, 5.26, 9.374], [3.86, 3.095, 7.994], [1.38, 1.75, 6.565], [6.755, 5.609, 5.113], [4.42, 3.808, 11.417], [4.974, 7.64, 9.287], [10.026, 8.776, 5.119], [5.055, 3.831, 5.854], [5.966, 4.397, 13.445], [8.314, 1.581, 10.102], [8.08, 2.36, 7.56], [5.446, 6.206, 9.917], [0.431, 4.637, 10.132], [9.572, 7.169, 12.109], [10.437, 7.407, 7.318], [10.045, 3.444, 10.818], [5.292, 5.45, 5.786], [2.692, 6.386, 6.137], [2.743, 0.966, 9.248], [8.342, 5.941, 8.746], [2.488, 4.154, 15.412], [9.747, 5.484, 9.394], [0.071, 2.704, 6.479], [8.96, 0.892, 5.502], [1.74, 4.112, 9.323], [1.329, 0.108, 11.592], [1.093, 5.585, 11.244], [9.907, 8.551, 11.379], [9.948, 10.167, 5.97], [8.339, 5.241, 7.305], [8.464, 3.611, 5.287], [7.288, 1.711, 8.851], [8.688, 9.51, 11.846], [2.168, 0.857, 12.757], [0.036, 0.963, 11.243], [4.161, 2.634, 6.472], [5.199, 0.071, 7.62], [8.218, 5.172, 5.686], [0.951, 0.298, 5.967], [2.693, 2.35, 5.8], [10.4, 7.28, 5.687], [2.547, 5.174, 7.23], [3.906, 0.121, 8.599], [10.216, 8.611, 9.791], [8.208, 7.57, 8.587], [5.4, 6.366, 7.153], [3.919, 6.022, 5.103], [6.625, 0.3, 8.328], [1.715, 1.569, 8.129], [3.507, 1.914, 10.313], [4.995, 1.237, 6.494], [9.597, 8.398, 8.318], [3.162, 4.442, 8.558], [3.12, 7.67, 7.031], [1.366, 6.71, 5.286], [2.874, 5.58, 14.795], [5.731, 1.711, 11.981], [1.897, 9.778, 25.893], [1.898, 6.28, 25.897], [0.85, 0.1, 16.935], [1.479, 0.934, 21.613], [1.896, 2.777, 25.893], [8.633, 10.317, 13.597], [6.286, 8.503, 17.51], [1.474, 8.006, 21.72], [1.058, 4.202, 19.059], [4.707, 8.404, 19.683], [3.117, 1.916, 21.429], [3.92, 6.393, 15.679], [4.302, 4.53, 23.883], [9.512, 4.749, 20.469], [9.552, 4.536, 23.882], [3.048, 8.028, 25.468], [4.848, 5.942, 18.181], [0.463, 9.736, 22.252], [9.556, 8.028, 23.884], [1.27, 8.185, 19.797], [3.044, 1.028, 25.466], [6.823, 1.03, 24.08], [6.496, 9.842, 15.846], [0.462, 9.778, 24.363], [5.713, 6.28, 24.368], [0.98, 4.508, 21.06], [4.506, 7.632, 17.187], [9.549, 1.034, 23.881], [1.577, 4.53, 24.079], [9.588, 9.782, 25.831], [9.586, 2.782, 25.833], [2.998, 4.445, 20.782], [9.59, 6.28, 25.839], [6.759, 0.29, 13.945], [8.148, 5.781, 18.017], [6.339, 9.82, 19.206], [2.792, 9.626, 19.276], [6.827, 4.531, 24.077], [8.088, 8.915, 15.028], [5.539, 2.791, 22.256], [0.548, 2.738, 22.022], [4.298, 1.029, 23.883], [7.149, 6.279, 25.896], [4.339, 9.781, 25.841], [7.805, 8.864, 20.007], [7.37, 2.149, 16.965], [8.294, 1.03, 25.465], [7.439, 0.2, 17.68], [4.339, 6.277, 25.836], [8.298, 8.029, 25.467], [1.582, 8.029, 24.077], [3.045, 4.527, 25.467], [7.146, 2.782, 25.894], [6.829, 8.028, 24.079], [5.709, 2.781, 24.367], [7.148, 9.778, 25.894], [4.641, 4.588, 21.759], [8.428, 2.882, 18.6], [5.71, 9.778, 24.368], [6.54, 0.972, 20.365], [5.641, 9.71, 22.239], [0.459, 2.78, 24.364], [5.645, 6.383, 22.231], [8.296, 4.53, 25.466], [1.573, 1.029, 24.076], [6.425, 4.942, 18.617], [0.461, 6.281, 24.367], [1.344, 0.502, 19.712], [4.587, 8.057, 21.683], [4.304, 8.035, 23.886], [4.336, 2.779, 25.835], [0.946, 1.993, 15.088], [0.678, 3.828, 13.291], [5.32, 6.242, 11.561], [9.744, 9.006, 18.196], [2.296, 2.703, 13.758], [4.966, 8.714, 15.396], [7.174, 6.245, 14.962], [3.006, 9.597, 21.468], [4.839, 0.974, 21.48], [9.095, 1.312, 15.762], [9.656, 4.397, 18.353], [9.583, 3.307, 14.635], [8.299, 6.931, 21.61], [3.069, 6.846, 21.78], [5.896, 3.37, 17.619], [5.819, 1.256, 16.001], [6.224, 4.548, 20.495], [6.013, 2.227, 13.938], [10.007, 4.053, 16.417], [7.518, 3.185, 15.184], [4.303, 0.452, 19.364], [0.286, 5.854, 13.006], [3.118, 2.981, 17.824], [2.583, 9.212, 14.542], [10.493, 10.147, 14.455], [8.259, 2.47, 21.406], [0.497, 6.272, 22.146], [2.937, 8.764, 17.481], [3.46, 5.212, 13.288], [9.133, 5.148, 13.927]]}, "structure_after_r2SCAN": {"cell_angstrom": [10.5, 10.5, 31.0], "elements": "O Si O Si O O O Si Si Si Si O O O O O O O Si O O O O O O O O Si Si O O O Si Si Si Si O O O O O Si O Si Si O O Si O O O Si Si Si O O Si O O O O O O O O O O Si Si O O Si O O O O Hf O Hf O Hf O O O O O O O Hf O O O O Hf O Hf Hf Hf Hf Hf O O O O O O O O Hf Hf O O O O O O O O Hf Hf O O Hf O Hf O O Hf O Hf O Hf O O Hf O Hf O Hf Hf O Hf O O O O O Ra Zr O Ra O Zr O Zr Zr Ra O O O O Zr O O O Zr Ra Ra O Ra O O O O", "tags": "111000110111011110001100110111010010110011110001111000000001000001000001122112111111121221121221221122221211112111222112122222222112112122121122111111111111111111111111111111", "positions_angstrom": [[1.66, 6.562, 14.294], [4.993, 4.955, 12.434], [8.615, 2.155, 12.843], [8.991, 2.382, 6.206], [5.299, 9.043, 7.106], [9.316, 6.219, 5.12], [4.248, 2.459, 14.052], [0.248, 0.678, 15.865], [4.609, 7.704, 7.688], [5.016, 2.455, 10.77], [9.285, 2.059, 11.323], [0.855, 9.032, 12.061], [9.418, 9.768, 7.468], [1.857, 10.533, 10.196], [6.948, 5.609, 9.531], [6.056, 2.603, 9.476], [4.247, 5.259, 9.371], [3.86, 3.095, 7.994], [1.38, 1.75, 6.565], [6.755, 5.609, 5.113], [4.422, 3.842, 11.435], [4.977, 7.638, 9.278], [10.026, 8.776, 5.119], [5.055, 3.831, 5.854], [6.244, 4.363, 13.235], [8.351, 1.537, 10.095], [8.08, 2.36, 7.56], [5.471, 6.2, 9.879], [0.445, 4.583, 10.12], [9.621, 7.02, 12.092], [10.437, 7.407, 7.318], [10.116, 3.333, 10.77], [5.292, 5.45, 5.786], [2.692, 6.386, 6.137], [2.748, 0.997, 9.26], [8.342, 5.941, 8.746], [2.655, 4.235, 15.292], [9.732, 5.445, 9.421], [0.071, 2.704, 6.479], [8.96, 0.892, 5.502], [1.738, 4.081, 9.277], [1.291, 0.084, 11.704], [1.147, 5.456, 11.259], [9.916, 8.456, 11.433], [9.948, 10.167, 5.97], [8.339, 5.241, 7.305], [8.464, 3.611, 5.287], [7.296, 1.71, 8.861], [8.674, 9.321, 12.04], [2.241, 0.779, 12.8], [-0.154, 0.86, 11.705], [4.161, 2.634, 6.472], [5.199, 0.071, 7.62], [8.218, 5.172, 5.686], [0.951, 0.298, 5.967], [2.693, 2.35, 5.8], [10.4, 7.28, 5.687], [2.547, 5.174, 7.23], [3.906, 0.121, 8.599], [10.161, 8.608, 9.82], [8.208, 7.57, 8.587], [5.4, 6.366, 7.153], [3.919, 6.022, 5.103], [6.625, 0.3, 8.328], [1.715, 1.569, 8.129], [3.548, 1.931, 10.3], [4.995, 1.237, 6.494], [9.597, 8.398, 8.318], [3.162, 4.442, 8.558], [3.12, 7.67, 7.031], [1.366, 6.71, 5.286], [2.988, 5.716, 14.811], [5.816, 1.702, 11.91], [1.875, 10.063, 25.812], [1.876, 6.565, 25.816], [0.667, -0.142, 17.14], [1.583, 1.267, 21.51], [1.873, 3.062, 25.812], [8.834, 10.501, 13.612], [6.439, 8.69, 17.544], [1.339, 8.38, 21.582], [1.178, 4.874, 19.056], [4.621, 8.527, 19.52], [3.222, 2.257, 21.422], [3.676, 6.636, 15.941], [4.28, 4.815, 23.803], [9.599, 4.777, 20.518], [9.529, 4.82, 23.801], [3.026, 8.313, 25.388], [5.089, 6.073, 18.181], [0.459, 10.125, 22.185], [9.533, 8.312, 23.803], [1.215, 8.549, 19.647], [3.022, 1.313, 25.385], [6.801, 1.315, 23.999], [6.615, 9.975, 15.836], [0.44, 10.063, 24.283], [5.69, 6.564, 24.287], [1.081, 4.87, 21.084], [4.663, 7.8, 17.325], [9.526, 1.319, 23.8], [1.555, 4.815, 23.998], [9.566, 10.067, 25.751], [9.564, 3.067, 25.752], [3.095, 4.718, 20.765], [9.568, 6.564, 25.758], [6.906, 0.325, 13.906], [8.336, 6.052, 18.196], [6.352, 10.02, 19.237], [2.667, 9.96, 19.071], [6.805, 4.816, 23.997], [8.324, 9.14, 15.114], [5.643, 3.028, 22.209], [0.655, 3.042, 22.018], [4.276, 1.314, 23.802], [7.127, 6.564, 25.815], [4.317, 10.066, 25.76], [7.695, 8.969, 20.103], [7.248, 2.273, 17.029], [8.272, 1.315, 25.384], [7.463, 0.366, 17.695], [4.317, 6.562, 25.756], [8.276, 8.314, 25.387], [1.56, 8.314, 23.996], [3.022, 4.812, 25.386], [7.124, 3.066, 25.814], [6.807, 8.313, 23.998], [5.686, 3.066, 24.286], [7.126, 10.063, 25.813], [4.745, 4.78, 21.686], [8.307, 3.266, 18.514], [5.688, 10.063, 24.287], [6.592, 1.228, 20.288], [5.555, 9.941, 22.138], [0.437, 3.065, 24.283], [5.526, 6.65, 22.15], [8.274, 4.815, 25.386], [1.551, 1.314, 23.996], [6.621, 4.981, 18.577], [0.439, 6.566, 24.287], [1.475, 1.032, 19.578], [4.473, 8.315, 21.545], [4.282, 8.32, 23.805], [4.314, 3.064, 25.755], [1.379, 1.846, 15.558], [0.692, 3.652, 13.413], [5.458, 6.251, 11.511], [9.399, 8.65, 17.989], [2.329, 2.556, 13.962], [5.258, 8.644, 15.341], [7.165, 6.97, 13.854], [2.922, 9.895, 21.336], [4.891, 1.228, 21.376], [9.267, 1.413, 15.791], [9.752, 4.649, 18.403], [9.616, 3.43, 14.894], [8.207, 6.915, 21.58], [2.903, 7.216, 21.684], [5.786, 3.409, 17.733], [5.848, 1.355, 15.878], [6.391, 4.825, 20.48], [6.192, 2.291, 13.854], [10.319, 4.111, 16.564], [7.6, 3.281, 15.299], [4.34, 0.59, 19.382], [0.359, 5.717, 13.046], [3.056, 3.354, 17.873], [2.672, 9.123, 14.666], [10.685, 10.311, 14.476], [8.321, 2.654, 21.481], [0.428, 6.6, 22.056], [3.176, 9.192, 17.317], [3.918, 5.65, 13.429], [9.261, 5.244, 14.14]]}, "run_times": ["melt and quench of 2 cells with the learned potential PET-MAD, 64 runs (174 atoms): 2,303 to 6,166 s each on 4 vCPUs (AMD EPYC, Intel Xeon).", "r²SCAN relaxation, 127 runs (174 atoms): 258 to 2,136 s each on 16 vCPUs (AMD EPYC, Intel Xeon).", "HSE06 single point, 4 runs (174 atoms): 678 to 1,135 s each on 16 vCPUs (AMD EPYC)."]}